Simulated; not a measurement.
{"formula": "PtUSe4", "space_group": "P2/m", "property": "electric field gradients and quadrupole couplings", "method": {"name": "r²SCAN+rVV10", "program": "dft", "known_error": "In our tests on 74 crystals, none a known magnet or with a U, 83 quadrupole couplings lay typically 10% from the measured ones, but small ones can be far off, and in four salts with nearly degenerate d orbitals Fe's Mössbauer splittings were mostly 1.6 to 3 times too large."}, "notes": ["The gradients are for atoms at rest. Vzz is the tensor's principal value of largest size. A site's number counts its element's sites in the structure's order.", "Spin–orbit coupling is left out, which can move the gradients at and beside Pt and U. In our tests it moved some heavy elements' by next to nothing, and Bi's in Bi₂Se₃ by over half.", "The gradients are those of the magnetic state, whose order, uneven filling of the orbitals or slight distortion can give a site a gradient or an asymmetry that the structure's symmetry forbids. Where it makes a site's atoms differ, the largest is given.", "The remaining notes are on the crystal's structure and ground state.", "A partly filled 5f shell has several states in r²SCAN, and a calculation can end in one that is up to 0.1 eV per atom above the lowest, with another gap and another ranking of the magnetic orders.", "The ground state's moments on uranium are the spins alone, without the orbital moments that spin–orbit coupling brings. The real moments on uranium, and their order, may be quite different, or they may vanish.", "r²SCAN puts the filled 5f levels of uranium too high and the empty ones too low, which can close a gap.", "r²SCAN+rVV10 can give a metal moments that are too large, or that the real one lacks, and can choose the wrong order."], "structure": {"cell": {"a": 6.12, "b": 3.913, "c": 6.164, "beta": 94.31}, "sites": [["Pt", "1a", 0, 0, 0], ["U", "1e", 0.5, 0.5, 0], ["Se", "2m", 0.3096, 0, 0.7252], ["Se", "2n", 0.1407, 0.5, 0.2437]], "relaxed_in": "r²SCAN+rVV10", "starting_structure": "a calculated one from the Alexandria database"}, "values": {"sites": {"Pt": {"Vzz_1e21_V_per_m2": null}, "U": {"Vzz_1e21_V_per_m2": null}, "Se1": {"Vzz_1e21_V_per_m2": 34.4, "asymmetry": 0.08, "Vzz_axis": "towards a neighbouring Pt"}, "Se2": {"Vzz_1e21_V_per_m2": -35.5, "asymmetry": 0.25, "Vzz_axis": "towards a neighbouring U"}}}, "ground_state": {"method": "r²SCAN+rVV10", "program": "dft", "energy_above_hull_meV_per_atom": 110, "magnetic_order": "antiferromagnetic"}, "notes_on_the_results": {"notes": ["In 10²¹ V/m², Vzz comes out as +2.58 (asymmetry 0.41) at Pt. That isn't given as a value, since it's what is left of large parts that cancel, on which our codes have disagreed.", "In 10²¹ V/m², Vzz comes out as +13.3 (asymmetry 0.29) at U. That isn't given as a value, since the f shell may be partly filled, and this calculation can't be relied on for which of its orbitals are filled.", "By Löwdin's projections, Se1's p orbital along the axis of Vzz holds 1.26 electrons, and the two across it 1.53 each on average; Se2's p orbital along the axis of Vzz holds 1.59 electrons, and the two across it 1.33 each on average. These counts move charge from anions to cations, so they compare only between sites with like neighbours, and to about 0.03 electron. In our tests such counts followed large changes of a gradient, but not always those of about 10%."]}, "run_times": {"this_property": ["r²SCAN+rVV10 single point with electric field gradients, 2 runs (12 atoms, spin-polarised): 80 s (288 k-points) and 2.5 min (640 k-points) on 16 vCPUs (Intel Xeon).", "r²SCAN+rVV10 single point (12 atoms, 288 k-points, spin-polarised): 2.7 min on 16 vCPUs (Intel Xeon).", "Together these used 1.7 vCPU-hours."]}}